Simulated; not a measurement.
{"formula": "InAl3As4", "space_group": "P-43m", "property": "a dopant's or impurity's charge states, levels and formation energy", "of": {"defect": "K on In's site"}, "series": ["Guests on In's site in InAl3As4 (P-43m)", "K on In's site in different crystals"], "results": {"r²SCAN": {"method": {"name": "r²SCAN supercell at one k-point, searched from several starting structures in PBEsol, corrected for its size, and set against HSE06's band edges, with the energies of the states that are stable or nearly so from a larger supercell of 96 atoms", "program": "VASP 6.6.1 for the supercells and the alignment of the band edges, and our DFT code for the host's permittivities, gap in HSE06 and competing phases, with our own scripts for the search, the relaxations and the size correction", "known_error": "As it's run here, against 16 measured levels of s and p elements on a site (12 in Si or Ge), this method was 0.09 eV off on average, or 7% of the gap (34% at worst), where guessing mid-gap is 31% off. That passed our mark. It gave no value for 2 more. The tests of the method as it's run here weren't blind: the calculation, and our rules for which values count, were refined after results on those cases had been seen, though nothing was fitted to them. Localised holes have come out as much as 0.8 eV too deep, which for Zn in Ga₂O₃ was 108% of the measured depth. Formation energies were checked only for 8 interstitial 3d metals in Si, and were 0.43 eV (16%) from measured ones on average, and mostly too low.", "formation_energies": "They are VASP's, all raised by 0.01 eV, which is our DFT code's difference from it on single points at a charge of −2, each with its own elements. That is because VASP's PAW files here are lighter."}, "values": {"host_band_gap_in_HSE06_eV": 2.15, "stable_charges": [1, 0, -1, -2], "transition_levels": [{"charges": "+1/0", "above_valence_band_eV": 0.45, "below_conduction_band_eV": 1.7}, {"charges": "0/-1", "above_valence_band_eV": null, "below_conduction_band_eV": null}, {"charges": "-1/-2", "rests_on": "the carrier's orbital in the distorted cell without it, which avoids self-interaction", "above_valence_band_eV": 1.3, "below_conduction_band_eV": 0.85}], "formation_energy_with_fermi_level_at_valence_band_top_eV": {"+2": 3.49, "+1": 3.33, "0": 3.79, "-1": 4.54, "-2": 5.85}, "formation_energy_with_fermi_level_in_mid_gap_eV": 3.47, "growth_for_these_energies": {"favours_the_defect": "most", "chemical_potentials_from_elements_at_0_K_eV": {"K": -1.18, "In": -0.63}, "in_equilibrium_with": ["the phases into which the crystal would decompose, in its place", "solid InAs from the Materials Project", "solid K₃As₇ from the Materials Project", "solid K₂In₂As₃ from the Materials Project"]}, "unpaired_electrons": {"+1": null, "0": 2, "-1": 1, "-2": 0}}, "bader_charges": {"method": "Bader's partition of r²SCAN's density in our DFT code, on VASP's structures and spins, in units of e. They are usually much smaller than formal charges.", "by_the_cell's_charge": {"+1": {"guest": 0.75, "atom_that_it_replaces": 0.83, "nearest_neighbours": [{"element": "As", "count": 4, "mean_charge": -1.67, "in_the_perfect_crystal": -1.78}]}, "0": {"guest": 0.73, "atom_that_it_replaces": 0.83, "nearest_neighbours": [{"element": "As", "count": 4, "mean_charge": -1.79, "in_the_perfect_crystal": -1.78}]}, "−2": {"guest": 0.71, "atom_that_it_replaces": 0.83, "nearest_neighbours": [{"element": "As", "count": 4, "mean_charge": -2.04, "in_the_perfect_crystal": -1.78}]}}}, "second_code": {"method": "Our DFT code repeated the stable states in r²SCAN as single points on VASP's structures and spins, with its own PAW files and its own energies of the elements. It then searched each for a lower electronic state, with the spin free and the atoms held. The structures, the band edges, any change in a larger supercell and any hydrogen-like estimate are taken from the first calculation, so those aren't checked. For a localised carrier only the closed shell at its structure was repeated, since its energy is taken from that.", "levels_above_valence_band": {"(+1/0)": {"VASP_eV": 0.45, "dft_eV": 0.45, "difference_as_percent_of_the_gap": -0.1}, "(−1/−2)": {"VASP_eV": 1.3, "dft_eV": 1.3, "difference_as_percent_of_the_gap": -0.4}}, "formation_energy_from_the_elements_in_mid_gap": {"VASP_eV": 2.91, "dft_eV": 2.91, "difference_as_percent": 0.2}, "search_by_charge": {"+1": "It found no state more than 0.05 eV lower.", "0": "It found no state more than 0.05 eV lower.", "−2": "It found no state more than 0.05 eV lower."}}}, "HSE06": {"method": {"name": "HSE06 supercell at one k-point, with the atoms relaxed from where r²SCAN left them after a search in PBEsol, and corrected for its size, with r²SCAN's changes of energy in a larger supercell of 96 atoms", "program": "Our DFT code, after the semilocal runs in VASP 6.6.1, with our own scripts for the search, the relaxations and the size correction", "known_error": "As it's run here, against 18 measured levels of s and p elements on a site (13 in Si or Ge), this method was 0.08 eV off on average, or 9% of the gap (36% at worst), and mostly too high, where guessing mid-gap is 32% off. That passed our mark. The tests of the method as it's run here weren't blind: the calculation, and our rules for which values count, were refined after results on those cases had been seen, though nothing was fitted to them. It usually binds a localised hole less deeply than the study in r²SCAN does."}, "values": {"host_band_gap_eV": 2.15, "stable_charges": [1, 0, -1, -2], "transition_levels": [{"charges": "+1/0", "above_valence_band_eV": 0.44, "below_conduction_band_eV": 1.71}, {"charges": "0/-1", "above_valence_band_eV": 0.81, "below_conduction_band_eV": 1.34}, {"charges": "-1/-2", "above_valence_band_eV": 1.16, "below_conduction_band_eV": 0.99}]}}, "DD-RSH-CAM": {"method": {"name": "DD-RSH-CAM supercell at one k-point, with the atoms relaxed from where r²SCAN left them after a search in PBEsol, and corrected for its size, with r²SCAN's changes of energy in a larger supercell of 96 atoms", "program": "Our DFT code, after the semilocal runs in VASP 6.6.1, with our own scripts for the search, the relaxations and the size correction", "known_error": "As it's run here, against 16 measured levels of s and p elements on a site (13 in Si or Ge), this method was 0.10 eV off on average, or 10% of the gap (42% at worst), and mostly too high, where guessing mid-gap is 31% off. That passed our mark. It gave no value for 2 more. The tests of the method as it's run here weren't blind: the calculation, and our rules for which values count, were refined after results on those cases had been seen, though nothing was fitted to them. Localised holes have come out over 1 eV too deep, which for Li in MgO is over 150% of the measured depth."}, "values": {"host_band_gap_eV": 2.26, "stable_charges": [2, 1, 0, -1, -2], "transition_levels": [{"charges": "+2/+1", "above_valence_band_eV": 0.0, "below_conduction_band_eV": 2.25}, {"charges": "+1/0", "above_valence_band_eV": 0.51, "below_conduction_band_eV": 1.74}, {"charges": "0/-1", "above_valence_band_eV": 0.9, "below_conduction_band_eV": 1.36}, {"charges": "-1/-2", "above_valence_band_eV": 1.24, "below_conduction_band_eV": 1.01}]}}}, "formation_energy_from_the_elements_in_mid_gap": {"about": "The guest comes from its element at 0 K, and any atom that it replaces returns to its own, so no compound limits their chemical potentials. The Fermi level is in the middle of HSE06's gap, and each method has its own lowest charge there. The elements have r²SCAN's structures and magnetic orders in each method, but for weak moments and moves worth under 0.05 eV, and any change that r²SCAN found in a larger supercell is added in each. Unless it's noted otherwise, the r²SCAN and rev-vdW-DF2 values are VASP's, shifted by our DFT code's difference from it on single points in r²SCAN. The HSE06 value comes from the same code and supercells as its levels, with no dispersion forces. The rev-vdW-DF2 value comes from single points in VASP on r²SCAN's structures and spins, at each charge within 0.5 eV of the lowest in r²SCAN. HSE06's and rev-vdW-DF2's formation energies haven't been checked against measurements.", "r²SCAN": {"program": "VASP, shifted towards our DFT code", "charge": -1, "energy_eV": 2.91}, "HSE06": {"program": "our DFT code", "charge": -1, "energy_eV": 3.19, "by_charge_with_fermi_level_at_valence_band_top_eV": {"+1": 3.01, "0": 3.45, "−1": 4.27, "−2": 5.43}}, "rev-vdW-DF2": {"no_value": "In r²SCAN the state in mid-gap has a localised carrier that this functional isn't expected to hold, so it wasn't run."}, "agreement": {"on_the_sign": "they agree", "spread_eV": 0.28, "spread_as_percent_of_the_mean_size": 9}}, "explaining_quantities": {"about": "These are for the first supercell, and the charges that came out stable, except those whose energy is only an estimate. Each functional relaxes from the last one's structure, and stops once it's predicted to gain under 8 meV more (16 in r²SCAN, after its first step), so distances may be a few hundredths of an Å off its own minimum, or still the last one's. One k-point can split bonds that should be equal, by as much as 6% for a soft centre in a narrow gap, and so a splitting of that size doesn't show a real distortion. A guest's move off its site may be false too. Orbitals are Kohn–Sham ones at the supercell's one k-point, which misses the band edges, and count from that functional's own valence-band top with no correction for the cell's charge, so they aren't transition levels. The nearest atoms needn't all be bonded.", "host_band_edges_on_r²SCAN's_structure_with_the_mean_potentials_aligned": {"r²SCAN": {"valence_band_top_eV": 0.0, "conduction_band_bottom_eV": 1.87}, "HSE06": {"valence_band_top_eV": -0.21, "conduction_band_bottom_eV": 1.94}}, "host_static_permittivity_in_r²SCAN_principal_values": [11.2, 11.2, 11.2], "r²SCAN": {"moments_and_shares": "within VASP's atomic spheres", "nearest_atoms_of_the_replaced_atom_Å": {"As": [2.61, 2.61, 2.61, 2.61]}, "by_charge": {"+1": {"is_settled": false, "nearest_atoms_Å": {"As": [2.93, 2.93, 2.96, 3.11], "Al": [3.62, 3.63, 3.66]}, "guest_off_its_site_Å": 0.71, "largest_move_of_a_host_atom_Å": 0.53, "the_cell's_moment_μB": 3, "moment_on_the_guest_μB": 0.12, "highest_filled_orbital": {"eV": -0.24, "percent_on_the_guest": 3}, "lowest_empty_orbital": {"eV": 0.36, "percent_on_the_guest": 14}}, "0": {"nearest_atoms_Å": {"As": [2.88, 2.88, 2.99, 3.02]}, "guest_off_its_site_Å": 0.73, "largest_move_of_a_host_atom_Å": 0.64, "the_cell's_moment_μB": 2, "moment_on_the_guest_μB": 0.08, "highest_filled_orbital": {"eV": 0.02, "percent_on_the_guest": 5}, "lowest_empty_orbital": {"eV": 0.65, "percent_on_the_guest": 12}}, "-1": {"nearest_atoms_Å": {"As": [2.81, 2.89, 2.91, 2.93]}, "guest_off_its_site_Å": 0.53, "largest_move_of_a_host_atom_Å": 0.72, "percent_of_the_trapped_carrier_on_the_guest": 8}, "-2": {"nearest_atoms_Å": {"As": [2.88, 2.91, 2.93, 2.94]}, "guest_off_its_site_Å": 0.61, "largest_move_of_a_host_atom_Å": 0.88, "the_cell's_moment_μB": 0, "highest_filled_orbital": {"eV": 0.67, "percent_on_the_guest": 7}, "lowest_empty_orbital": {"eV": 2.32, "percent_on_the_guest": 1}}}}, "HSE06": {"moments_and_shares": "Hirshfeld's and Voronoi's, in our DFT code", "nearest_atoms_of_the_replaced_atom_Å": {"As": [2.6, 2.6, 2.6, 2.6]}, "by_charge": {"+1": {"nearest_atoms_Å": {"As": [2.93, 2.95, 2.96, 3.09], "Al": [3.62, 3.64, 3.66]}, "guest_off_its_site_Å": 0.7, "largest_move_of_a_host_atom_Å": 0.52, "the_cell's_moment_μB": 1, "moment_on_the_guest_μB": 0.06, "highest_filled_orbital": {"eV": -0.33, "percent_on_the_guest": 3}, "lowest_empty_orbital": {"eV": 0.91, "percent_on_the_guest": 7}}, "0": {"nearest_atoms_Å": {"As": [2.88, 2.89, 2.98, 3.0]}, "guest_off_its_site_Å": 0.71, "largest_move_of_a_host_atom_Å": 0.63, "the_cell's_moment_μB": 2, "moment_on_the_guest_μB": 0.12, "highest_filled_orbital": {"eV": -0.07, "percent_on_the_guest": 4}, "lowest_empty_orbital": {"eV": 1.02, "percent_on_the_guest": 7}}, "-1": {"nearest_atoms_Å": {"As": [2.82, 2.9, 2.92, 2.93]}, "guest_off_its_site_Å": 0.56, "largest_move_of_a_host_atom_Å": 0.77, "the_cell's_moment_μB": 1, "moment_on_the_guest_μB": 0.06, "highest_filled_orbital": {"eV": 0.24, "percent_on_the_guest": 5}, "lowest_empty_orbital": {"eV": 1.13, "percent_on_the_guest": 6}}, "-2": {"nearest_atoms_Å": {"As": [2.89, 2.91, 2.92, 2.93]}, "guest_off_its_site_Å": 0.59, "largest_move_of_a_host_atom_Å": 0.88, "the_cell's_moment_μB": 0, "highest_filled_orbital": {"eV": 0.6, "percent_on_the_guest": 5}, "lowest_empty_orbital": {"eV": 2.62, "percent_on_the_guest": 1}}}}, "DD-RSH-CAM": {"moments_and_shares": "Hirshfeld's and Voronoi's, in our DFT code", "nearest_atoms_of_the_replaced_atom_Å": {"As": [2.61, 2.61, 2.61, 2.61]}, "by_charge": {"+2": {"nearest_atoms_Å": {"As": [2.96, 3.01, 3.08, 3.13], "Al": [3.42, 3.66]}, "guest_off_its_site_Å": 0.92, "largest_move_of_a_host_atom_Å": 0.99, "the_cell's_moment_μB": 2, "moment_on_the_guest_μB": 0.1, "highest_filled_orbital": {"eV": -0.36, "percent_on_the_guest": 3}, "lowest_empty_orbital": {"eV": 0.87, "percent_on_the_guest": 6}}, "+1": {"nearest_atoms_Å": {"As": [2.94, 2.94, 2.96, 3.08], "Al": [3.61, 3.62, 3.64]}, "guest_off_its_site_Å": 0.71, "largest_move_of_a_host_atom_Å": 0.52, "the_cell's_moment_μB": 1, "moment_on_the_guest_μB": 0.06, "highest_filled_orbital": {"eV": -0.31, "percent_on_the_guest": 3}, "lowest_empty_orbital": {"eV": 1.03, "percent_on_the_guest": 7}}, "0": {"nearest_atoms_Å": {"As": [2.88, 2.88, 2.97, 2.99]}, "guest_off_its_site_Å": 0.72, "largest_move_of_a_host_atom_Å": 0.63, "the_cell's_moment_μB": 2, "moment_on_the_guest_μB": 0.12, "highest_filled_orbital": {"eV": -0.06, "percent_on_the_guest": 4}, "lowest_empty_orbital": {"eV": 1.15, "percent_on_the_guest": 7}}, "-1": {"nearest_atoms_Å": {"As": [2.82, 2.89, 2.91, 2.92]}, "guest_off_its_site_Å": 0.57, "largest_move_of_a_host_atom_Å": 0.76, "the_cell's_moment_μB": 1, "moment_on_the_guest_μB": 0.06, "highest_filled_orbital": {"eV": 0.25, "percent_on_the_guest": 5}, "lowest_empty_orbital": {"eV": 1.27, "percent_on_the_guest": 6}}, "-2": {"nearest_atoms_Å": {"As": [2.89, 2.9, 2.92, 2.92]}, "guest_off_its_site_Å": 0.6, "largest_move_of_a_host_atom_Å": 0.88, "the_cell's_moment_μB": 0, "highest_filled_orbital": {"eV": 0.62, "percent_on_the_guest": 5}, "lowest_empty_orbital": {"eV": 2.71, "percent_on_the_guest": 1}}}}}, "structure": {"host": {"relaxed_in": "r²SCAN", "relaxed_by": "our DFT code", "cell": {"a": 5.781}, "sites": [["In", "1a", 0, 0, 0], ["Al", "3c", 0, 0.5, 0.5], ["As", "4e", 0.2605, 0.2605, 0.2605]], "starting_structure": "an ordered model of a disordered alloy, made by putting other elements into a structure from the Materials Project or the Crystallography Open Database and relaxing it with the learned potential PET-OMat"}, "defect_in_r²SCAN": {"supercell_vectors_Å": [[-5.781, -5.781, 5.781], [-5.781, 5.781, 5.781], [-5.781, 0.0, -11.561]], "the_16_nearest_atoms_from_the_guest_by_charge_Å": {"+1, not settled": [["As", 1.3, -2.22, -1.41], ["As", 1.31, 1.41, 2.21], ["As", -2.26, 1.36, -1.35], ["As", -1.85, -1.76, 1.76], ["Al", 2.5, -0.38, -2.58], ["Al", 2.5, 2.6, 0.39], ["Al", -0.46, 2.58, -2.56], ["As", 3.8, 1.13, -1.12], ["As", 1.05, 1.13, -3.87], ["Al", 2.46, -3.35, 0.44], ["Al", 2.47, -0.42, 3.36], ["As", 1.06, 3.9, -1.13], ["Al", -0.55, -3.35, -2.56], ["Al", -0.52, 2.58, 3.36], ["Al", -3.44, -0.43, -2.54], ["Al", -3.44, 2.56, 0.42]], "0": [["As", 1.84, 1.09, 1.93], ["As", -1.93, 1.06, -1.86], ["As", 1.39, -2.22, -1.44], ["As", -1.48, -2.2, 1.45], ["Al", 2.95, 2.22, 0.01], ["Al", -0.03, 2.21, -2.96], ["Al", -0.09, 2.21, 3.01], ["Al", -3.04, 2.21, 0.04], ["As", 1.44, 3.51, -1.46], ["Al", 2.81, -0.83, -2.83], ["As", -1.54, 3.52, 1.5], ["Al", -2.91, -0.83, 2.86], ["Al", 2.91, -0.84, 2.99], ["Al", -3.02, -0.84, -2.95], ["As", 4.21, 0.75, -1.5], ["As", 1.49, 0.75, -4.23]], "-1": [["As", 1.53, 1.72, 1.62], ["As", 1.16, -1.83, -1.91], ["As", -1.94, -1.79, 1.22], ["As", -1.89, 1.3, -1.83], ["Al", 2.6, -0.22, 2.68], ["Al", 2.6, 2.78, -0.33], ["Al", -0.43, 2.78, 2.67], ["Al", 2.49, -3.12, -0.38], ["Al", 2.49, -0.28, -3.19], ["Al", -0.46, -3.12, 2.57], ["Al", -3.27, -0.29, 2.54], ["Al", -0.44, 2.65, -3.18], ["Al", -3.26, 2.64, -0.38], ["As", 3.87, -1.74, 1.19], ["As", 3.88, 1.25, -1.78], ["As", 1.12, -1.75, 3.94]], "-2": [["As", -1.67, 1.61, -1.71], ["As", 1.9, 1.13, 1.89], ["As", -1.15, -1.97, 1.85], ["As", 1.86, -1.95, -1.18], ["Al", -2.61, 2.56, 0.3], ["Al", 0.34, 2.56, -2.63], ["Al", -2.6, -0.4, -2.64], ["Al", 0.39, 2.47, 3.2], ["Al", 3.22, 2.46, 0.38], ["Al", -2.53, -0.49, 3.17], ["Al", 3.22, -0.48, -2.53], ["Al", -2.52, -3.31, 0.39], ["Al", 0.42, -3.3, -2.56], ["As", -1.15, 3.87, 1.81], ["As", -3.91, 1.07, 1.78], ["As", 1.84, 3.86, -1.17]]}}}, "notes": {"on all the methods": ["Charges from +2 to −2 were calculated, in a supercell of 48 atoms whose images lie 10.0 Å apart. There, at one mean-value k-point, away from Γ, VASP relaxed 93 defect structures with PBEsol, and then, with r²SCAN, the best at each charge that the defect held. A relaxation stops, often at its first step in the second functional, once it is predicted to gain under 4 meV more in the first or 8 meV in the second (16 after its first step), and that gain is counted. One that runs out of steps may have up to 50 meV left. The size correction (after Kumagai and Oba) uses a static permittivity of 11.2. Of the structures in PBEsol, 60 began from random distortions, at charges of +2, +1, 0, −1 and −2. Where PBEsol left other forms near the best there, the lowest few were relaxed in r²SCAN too. Last, eight in PBEsol began from the best structure of a nearby charge. That stage, with its finds carried to nearby charges, lowered the first supercell's own state by 0.08 eV at 0. Since the first supercell's size can decide between close structures, three more of them, at a charge of −2, were relaxed in r²SCAN in a larger one too. No clearly lower state came of that.", "Only the nearest neighbours are listed, so longer bonds may be left out.", "Every value leaves out spin–orbit coupling, which in r²SCAN narrows the host's gap by 0.10 eV (5%).", "The host was relaxed with its symmetry kept. On a coarser k-mesh that both codes took, VASP's gap with the supercell's PAW files differs from our DFT code's in HSE06 by +0.001 eV (+0.0%), and in DD-RSH-CAM by +0.015 eV (+0.7%).", "DD-RSH-CAM's share of exact exchange comes from the electronic permittivity in r²SCAN, and wasn't made self-consistent. Fitted to the screening in the random-phase approximation on r²SCAN's bands, its inverse range is 1.19 Å⁻¹.", "The search can still miss a lower structure. In 91 settled defects of a random sample, twelve further random starting structures at each charge that they held lowered the least energy at some Fermi level by over 0.1 eV in 11, in r²SCAN's first supercell. The median of those falls was 0.4 eV (17% of the gap), and the largest 1.9 eV. Counting unstable charges too, 27 of 424 states fell by over 0.1 eV. This record's values include no such further random structures.", "At a charge of 0, the stage with random starts replaced the search's earlier state, for a gain of under 0.5 eV. That earlier state didn't go on to any larger supercell or hybrid, where it could be the lower. ", "To scale any error here, 0.1 eV is 4.6% of this crystal's gap in HSE06. The tests and other runs of ours that the methods' notes cite mostly used earlier builds of the programs."], "on r²SCAN": ["Aligned by the mean electrostatic potential, HSE06's valence-band top lies 0.21 eV below r²SCAN's, and its conduction-band bottom 0.07 eV above r²SCAN's, whose gap is 1.87 eV with the supercell's settings. Unless it is said below, a deep level stays put while those edges move, so its depth changes by that edge's shift.", "With r²SCAN, VASP also relaxed the states that are stable or nearly so in a larger supercell, of 96 atoms whose images lie 14.2 Å apart, and corrected them likewise. That changed their energies by −0.08 eV at +1, +0.06 eV at 0, 0.00 eV at −1, +0.07 eV at −1 with the hole trapped, +0.06 eV at −1 with the hole trapped in another way and +0.06 eV at −2. One more state was run in that cell, but at a charge of +2, a carrier that was held in the first cell didn't stay localised there by our test, which can be too strict, so its energy is less sure. The results include those changes, while the structures and the relaxation that follows a capture are the first cell's. Any other charge takes the change of the nearest one that was repeated without a trapped carrier. Counting from the valence-band top, the first cell alone gave (+1/0) at 0.31 eV; (0/−1) unsettled at 0.75 eV; (−1/−2) at 1.31 eV. A still larger cell might move (+1/0) by up to as much again, either way.", "The level (0/−1) isn't settled, since if the localised hole comes out too deep, it comes out too near the valence band. The crossing (0/−2) doesn't depend on that, and lies 1.03 eV above the valence-band top. At the level (−1/−2) the hole is localised on a single As (one with 3 Al and 1 K neighbours), though it is at the point of spreading. Its energy is taken from the orbital that it empties, in the distorted cell with that orbital filled, since r²SCAN would spread it out, and moves with the valence-band top from r²SCAN to HSE06.", "At a charge of −2, it has 4 As at 2.88 to 2.94 Å, where In had 4 As at 2.61 Å, and lies 0.6 Å off the site, and one As atom has moved 0.9 Å away from the defect's site. At a charge of 0, with two unpaired electrons and 58% of the atoms' spin on two As, it has 4 As at 2.88 to 3.02 Å, where In had 4 As at 2.61 Å, and lies 0.7 Å off the site. At a charge of +1, with three unpaired electrons and 60% of the atoms' spin on three As, it has 4 As at 2.93 to 3.11 Å, where In had 4 As at 2.61 Å, and lies 0.7 Å off the site. At a charge of −1 the defect has the localised hole. 51% of its orbital is on one As, with 8% on one K nearby. The As's 3 bonds to Al, of 2.40 Å, lengthen by 0.06 Å, and its bond to K, of 2.91 Å, shortens by 0.10 Å. The As moves 0.45 Å relative to those neighbours.", "These energies put the crystal 11 meV per atom above its competing phases of other formulas, which is within the functional's error, so it is taken as level with them, which narrows the chemical potentials' range or fixes them.", "The following capture's numbers are only for information, and aren't settled, since the carrier is loosely trapped, and in an earlier test in GaN such a one's emission came out 0.8 eV too low, or 23% of its gap. At a charge of −1 the defect can capture an electron from the conduction-band bottom, which frees 0.85 eV. The atoms then move, by 2.3 amu^½ Å in mass-weighted distance, and give 0.18 eV to phonons, so the emission peaks at 0.66 eV. Of that relaxation, 0.07 eV is the correction for the cell's size, mostly for the ions' polarisation beyond it. The motion and its forces are only those within the cell. By the forces that set off that motion, the phonons' mean energy is 37 meV, and so the Huang–Rhys factor is 5.0. That makes the band 0.19 eV wide at half its height in the cold, and 0.25 eV at 300 K. The two states' parabolas cross 0.60 eV up, which is the classical barrier to capture without light. Any error in HSE06's gap passes into these energies.", "The spin isn't settled, since in the first supercell, with one unpaired electron the charge of +1 lies only about 0.09 eV higher than with three.", "These numbers aren't settled, and are only for information. Counted from the valence-band top, the runs put the level (0/−1) at 0.76 eV.", "In GaN, two holes that spread as far over their neighbours as this one still came out about 0.2 eV too deep, or 6% of its gap, in the larger supercell. The charge −1 is stable by only 0.27 eV, which is within this method's error, so it may not be stable at all.", "The chemical potentials rest on energies at 0 K in r²SCAN, by our DFT code, of the elements, the host and any competing phases, each relaxed within its symmetry and searched for lower magnetic states in small cells. Those phases were picked from lists of known and predicted crystals by earlier calculations and learned potentials' estimates, so one may have been missed. Unmeasured cells that seem to be only the host with a little of the guest weren't counted.", "The potentials depend on a compound of which our lists have no measured structure. If it isn't really so stable, the defect would usually cost less."], "on HSE06": ["Our DFT code then relaxed the perfect cell and eight of the defect's structures in HSE06, on the same lattice. The perfect cell's atoms moved by up to 0.01 Å, which gained 0.00 eV, and the defect's structures were given the same moves beforehand. The valence-band top and the gap of 2.15 eV are HSE06's by our DFT code for the crystal's own cell, whose atoms were relaxed likewise, but on a k-mesh and with its symmetry kept. That hardly changed the gap.", "At each structure's end our DFT code searched for a lower electronic state, with the net spin free. The atoms were held in that search, so it can miss a state that is lower only once they have moved. At a charge of +1 the state that counts is that search's, with one unpaired electron, and lies 0.04 eV below the state with three unpaired electrons from which the search began, which is part of its gain on relaxing.", "With r²SCAN, VASP also relaxed the states that are stable or nearly so in a larger supercell, of 96 atoms whose images lie 14.2 Å apart, and corrected them likewise. That changed their energies by −0.08 eV at +1, +0.06 eV at 0, +0.06 eV at −1 and +0.06 eV at −2. One more state was run in that cell, but at a charge of +2, a carrier that was held in the first cell didn't stay localised there by our test, which can be too strict, so its energy is less sure. HSE06 wasn't run in that cell, and its energies at those charges are given the same changes. A still larger cell might move a level by up to as much again, either way. Any other charge takes the change of the nearest one that was repeated without a trapped carrier. Where its own hole is spread and not trapped, that state takes the change of the one without it.", "As the Fermi level rises through the gap, the defect's charge goes from +1 to 0, then −1, then −2. (+1/0) lies 0.44 eV above the valence-band top and 1.71 eV below the conduction-band bottom. (0/−1) lies 0.81 eV above the valence-band top and 1.34 eV below the conduction-band bottom. (−1/−2) lies 1.16 eV above the valence-band top and 0.99 eV below the conduction-band bottom.", "Counting from the valence-band top, the study from r²SCAN's energies, in the same gap, has (+1/0) at 0.45 eV; (0/−1) unsettled at 0.76 eV; (−1/−2) at 1.30 eV. That study's energy at a charge of −1 isn't plain r²SCAN's, whose self-interaction tends to spread a carrier. The trapped hole's energy is taken from its orbital, as calculated in the same structure without that carrier.", "At a charge of −2, it has 4 As at 2.89 to 2.93 Å, where In had 4 As at 2.60 Å, and lies 0.6 Å off the site, and one As atom has moved 0.9 Å away from the defect's site. At a charge of −1, with one unpaired electron and 53% of the atoms' spin on one As, it has 4 As at 2.82 to 2.93 Å, where In had 4 As at 2.60 Å, and lies 0.6 Å off the site, and one As atom has moved 0.8 Å away from the defect's site. At a charge of 0, with two unpaired electrons and 57% of the atoms' spin on two As, it has 4 As at 2.88 to 3.00 Å, where In had 4 As at 2.60 Å, and lies 0.7 Å off the site. At a charge of +1, with one unpaired electron and 69% of the atoms' spin on three As, it has 4 As at 2.93 to 3.09 Å, where In had 4 As at 2.60 Å, and lies 0.7 Å off the site.", "The defect's own relaxation in HSE06 gained 0.10 eV at +2, 0.05 eV at +1, 0.01 eV at 0, 0.02 eV at −1 and 0.01 eV at −2. With self-interaction taken out, the study in r²SCAN traps a hole 1.30 eV from the valence-band top, at a charge of −1. Methods can differ by half an eV or more on such a carrier, even on one structure.", "At a charge of −1 the defect can capture an electron from the conduction-band bottom, which frees 0.99 eV. The atoms then move, by 2.1 amu^½ Å in mass-weighted distance, and give 0.18 eV to phonons, so the emission peaks at 0.81 eV. Of that relaxation, 0.04 eV is the correction for the cell's size, mostly for the ions' polarisation beyond it. The motion and its forces are only those within the cell. By the forces that set off that motion, the phonons' mean energy is 36 meV, and so the Huang–Rhys factor is 5.0. That makes the band 0.19 eV wide at half its height in the cold, and 0.24 eV at 300 K. The two states' parabolas cross 0.92 eV up, which is the classical barrier to capture without light. Any error in HSE06's gap passes into these energies. Stiff modes rule the phonons' mean energy, so the Huang–Rhys factor is a lower bound. This hybrid's light, as it's calculated here, wasn't checked against measurement.", "The search can miss holes that are trapped on separate anions, and the hybrid was given a further start for them only where its notes say so, on one choice of atoms. So a state with several holes may lie lower than any here, by some tenths of an eV or more, which would move or add levels on the valence band's side."], "on DD-RSH-CAM": ["Our DFT code then relaxed the perfect cell and eight of the defect's structures in DD-RSH-CAM, on the same lattice. The perfect cell's atoms hardly moved. The valence-band top and the gap of 2.26 eV are DD-RSH-CAM's by our DFT code for the crystal's own cell, whose atoms were relaxed likewise, but on a k-mesh and with its symmetry kept. That hardly changed the gap. DD-RSH-CAM's share of exact exchange falls from 100% at short range to 11% at long range, which is the inverse of the crystal's electronic permittivity, and is half way between at 0.4 Å.", "At each structure's end our DFT code searched for a lower electronic state, with the net spin free. The atoms were held in that search, so it can miss a state that is lower only once they have moved. At a charge of +1 the state that counts is that search's, with one unpaired electron, and lies 0.04 eV below the state with three unpaired electrons from which the search began, which is part of its gain on relaxing.", "With r²SCAN, VASP also relaxed the states that are stable or nearly so in a larger supercell, of 96 atoms whose images lie 14.2 Å apart, and corrected them likewise. That changed their energies by −0.08 eV at +1, +0.06 eV at 0, +0.06 eV at −1 and +0.06 eV at −2. One more state was run in that cell, but at a charge of +2, a carrier that was held in the first cell didn't stay localised there by our test, which can be too strict, so its energy is less sure. DD-RSH-CAM wasn't run in that cell, and its energies at those charges are given the same changes. A still larger cell might move a level by up to as much again, either way. Any other charge takes the change of the nearest one that was repeated without a trapped carrier. Where its own hole is spread and not trapped, that state takes the change of the one without it.", "Counting from the valence-band top, the study from r²SCAN's energies, in HSE06's gap of 2.2 eV, has (+1/0) at 0.45 eV; (0/−1) unsettled at 0.76 eV; (−1/−2) at 1.30 eV. That puts (+1/0) 1.70 eV and (−1/−2) 0.85 eV below HSE06's conduction-band bottom. That study's energy at a charge of −1 isn't plain r²SCAN's, whose self-interaction tends to spread a carrier. The trapped hole's energy is taken from its orbital, as calculated in the same structure without that carrier.", "At a charge of −2, it has 4 As at 2.89 to 2.92 Å, where In had 4 As at 2.61 Å, and lies 0.6 Å off the site, and one As atom has moved 0.9 Å away from the defect's site. At a charge of −1, with one unpaired electron and 53% of the atoms' spin on one As, it has 4 As at 2.82 to 2.92 Å, where In had 4 As at 2.61 Å, and lies 0.6 Å off the site, and one As atom has moved 0.8 Å away from the defect's site. At a charge of 0, with two unpaired electrons and 57% of the atoms' spin on two As, it has 4 As at 2.88 to 2.99 Å, where In had 4 As at 2.61 Å, and lies 0.7 Å off the site. At a charge of +1, with one unpaired electron and 69% of the atoms' spin on three As, it has 4 As at 2.94 to 3.08 Å, where In had 4 As at 2.61 Å, and lies 0.7 Å off the site. At a charge of +2, with two unpaired electrons and 58% of the atoms' spin on two As, it has 4 As at 2.96 to 3.13 Å and 1 Al at 3.42 Å, where In had 4 As at 2.61 Å, and lies 0.9 Å off the site, and one As atom has moved 1.0 Å away from the defect's site, and two As have formed a bond of 2.54 Å.", "The defect's own relaxation in DD-RSH-CAM gained 0.07 eV at +2, 0.05 eV at +1, 0.01 eV at 0, 0.02 eV at −1 and 0.00 eV at −2. With self-interaction taken out, the study in r²SCAN traps a hole 1.30 eV from the valence-band top, at a charge of −1. Methods can differ by half an eV or more on such a carrier, even on one structure.", "The atoms then move, by 2.2 amu^½ Å in mass-weighted distance, and give 0.18 eV to phonons, so the emission peaks at 0.84 eV. Of that relaxation, 0.05 eV is the correction for the cell's size, mostly for the ions' polarisation beyond it. The motion and its forces are only those within the cell. By the forces that set off that motion, the phonons' mean energy is 35 meV, and so the Huang–Rhys factor is 5.1. That makes the band 0.18 eV wide at half its height in the cold, and 0.24 eV at 300 K. The two states' parabolas cross 1.00 eV up, which is the classical barrier to capture without light. Any error in DD-RSH-CAM's gap passes into these energies. Stiff modes rule the phonons' mean energy, so the Huang–Rhys factor is a lower bound. This hybrid's light, as it's calculated here, wasn't checked against measurement.", "That near the valence-band top, and at so high a charge, (+2/+1) may not lie in the gap at all, given the error of the correction for the cell's size.", "The search can miss holes that are trapped on separate anions, and the hybrid was given a further start for them only where its notes say so, on one choice of atoms. So a state with several holes may lie lower than any here, by some tenths of an eV or more, which would move or add levels on the valence band's side."]}, "run_times": ["HSE06 single point, with a search for lower states, in our DFT code, 2 runs (48 atoms): 60 to 124 s each on 8 vCPUs (AMD EPYC).", "HSE06 relaxation, with a search for lower states, in our DFT code, 10 runs (48 atoms): 80 to 768 s each on 8 vCPUs (AMD EPYC, Intel Xeon).", "HSE06 band edges of the host in our DFT code, 2 runs (8 atoms): 7 to 12 s each on 16 vCPUs (AMD EPYC).", "HSE06 relaxation of the host's own cell in our DFT code (8 atoms): 13 s on 8 vCPUs (AMD EPYC).", "DD-RSH-CAM single point, with a search for lower states, in our DFT code, 2 runs (48 atoms): 114 to 121 s each on 8 vCPUs (AMD EPYC, Intel Xeon).", "DD-RSH-CAM relaxation, with a search for lower states, in our DFT code, 10 runs (48 atoms): 56 to 801 s each on 8 vCPUs (AMD EPYC, Intel Xeon).", "DD-RSH-CAM band edges of the host in our DFT code, 2 runs (8 atoms): 8 to 15 s each on 16 vCPUs (AMD EPYC).", "DD-RSH-CAM relaxation of the host's own cell in our DFT code (8 atoms): 19 s on 8 vCPUs (AMD EPYC).", "HSE06 single point of a reference in our DFT code, 2 runs (1 atoms): 9 to 15 s each on 8 vCPUs (AMD EPYC).", "r²SCAN single point, with a search for lower states, in our DFT code, 5 runs (48 atoms): 37 to 344 s each on 8 vCPUs (AMD EPYC, Intel Xeon).", "r²SCAN single point of a reference in our DFT code, 2 runs (1 atoms): 3 to 6 s each on 8 vCPUs (AMD EPYC, Intel Xeon)."]}